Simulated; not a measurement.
{"formula": "UB2", "space_group": "P6/mmm", "property": "relaxed structure and ground state", "method": {"name": "rVV10", "program": "VASP 6.6.1", "in_general": "The crystal is relaxed with density functional theory in VASP, a plane-wave PAW code, using rVV10, a nonlocal van der Waals functional, with spin. DFT starts from a learned potential's guess (PET-MAD or PET-OMat) where that lies near the starting structure, and from the starting structure too where the guess goes far. A few collinear magnetic orders are tried wherever a moment survives, and the relaxation keeps the starting symmetry unless such an order lowers it. All this is at 0 K, for perfectly ordered crystals, without zero-point energy, spin–orbit coupling or a Hubbard U. VASP gives the energies, forces and stresses, and our own optimiser moves the atoms and the cell, with the stress corrected for the finite cutoff.", "caveats": ["Spin–orbit coupling, which is left out, splits the 5f bands of uranium, and DFT can miss strong correlation in them, so the real states at the Fermi level may be quite different."]}, "notes": ["Uranium has no stable isotope, so this crystal is radioactive."], "values": {"volume_Å3_per_atom": 11.35, "density_g_per_cm3": 12.66, "formation_energy_eV_per_atom": -0.584, "band_gap_eV": 0.0, "magnetic_order": "none"}, "structure": {"cell": {"a": 3.117, "c": 4.047}, "sites": [["U", "1a", 0, 0, 0], ["B", "2d", "1/3", "2/3", 0.5]], "relaxed_in": "rVV10", "starting_structure": "a measured one from the Crystallography Open Database", "before_relaxation": {"space_group": "P6/mmm", "cell": {"a": 3.13, "c": 3.989}, "sites": [["U", "1a", 0, 0, 0], ["B", "2d", "1/3", "2/3", 0.5]]}}, "measured": ["Measured at an unlisted temperature: a = 3.130 Å and c = 3.989 Å (Toth et al., Monatshefte für Chemie - Chemical Monthly, 1961; COD 1510847). The relaxed volume is 0.6% larger."], "notes_on_the_results": {"notes": ["Relaxed UB₂: space group P6/mmm, 3 atoms in the primitive cell, 11.35 Å³ per atom, 12.66 g/cm³", "Neighbours: U has 12 B at 2.71 Å and 6 U at 3.12 Å. B has 3 B at 1.80 Å and 6 U at 2.71 Å.", "Formation energy: −0.584 eV per atom, from α-U (space group Cmcm) and α-rhombohedral B (space group R-3m).", "Magnetism: no moments. No lower state came from starting with parallel spins. The first, coarse run had moments, which died in the relaxation.", "Band gap (rVV10): none, so it is a metal. The density of states at the Fermi level, averaged over about 0.1 eV, is 0.92 per eV per atom. Spin–orbit coupling, which is left out, splits the 5f bands of uranium, and DFT can miss strong correlation in them, so the real states at the Fermi level may be quite different."]}, "run_times": {"this_calculation": ["VASP, rVV10 single point, 3 runs (3 atoms, light settings): from 15 s (800 k-points) to 1.9 min (180 k-points, spin-polarised) on 16 vCPUs (AMD EPYC), summing to 2.6 min.", "The learned potential PET-OMat, finite-difference Hessian to precondition DFT's relaxation, 3 runs (3 atoms): 10 to 13 s each on 4 vCPUs (AMD EPYC), summing to 34 s.", "VASP, rVV10 relaxation, 3 runs (3 atoms): from 69 s to 2.2 min (both of those: 800 k-points, spin-polarised, 4 steps) on 16 vCPUs, summing to 5.0 min.", "VASP, rVV10 single point with band energies (3 atoms, 1,690 k-points, bands at 255 k-points): 33 s on 16 vCPUs (AMD EPYC).", "Together these used 2.2 vCPU-hours."]}}